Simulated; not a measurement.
{"material": "amorphous SiO₂/largely crystalline HfO₂ with an oxide layer of 75% Li and 25% Pb", "family": "dipole layers between amorphous silica and largely crystalline hafnia", "design": {"dopant": "Li", "codopant": "Pb", "share": 25}, "added_cations_1e14_per_cm2": {"Li": 5.44, "Pb": 1.81}, "method": "Learned potentials made this structure. NEP89 quenched the two films, and PET-MAD relaxed them, and then, with every mass set to 25 u, melted the middle of the stack at 5000 K, held it at 3200 K for 4.5 ps, cooled it to 1400 K in 9 ps and then to 100 K, and relaxed it. r²SCAN at 500 eV (PAW, Γ point, dipole correction) then relaxed it for up to 12 steps, towards 0.12 eV/Å. Atoms tagged 0 stayed where the potentials put them, and those tagged 2 moved as one body. The undoped stacks' and crystalline oxides' values were calculated beforehand in the DFT code, with the same PAW files. A threshold shift is the vacuum step of a blank, which is the same stack with a layer of HfO₂, less this stack's.", "check_against_measurements": "This method missed its check: for six elements, differences between mean shifts were 0.32 V off, where 0.25 was allowed and predicting no change gives 0.44. That supports a large change's direction, and not its size. The other quantities are unchecked. No measured shift was compared for Li. No measured shift was compared for Pb.", "limits": "There is no silicon channel, gate metal or fixed charge, and the layer was put at the interface by hand. The potentials have no explicit long-range electrostatics. PET-MAD's energies favour large dipoles more than r²SCAN's do, so it probably exaggerates differences between layers. The slab's free faces can set its gap. The melt's height is fixed by an assumed volume for each oxide, which the added thickness mostly repeats.", "note": "This is one small glass. Its step scatters from glass to glass by 0.6 to 1.2 V, depending on the layer, so only the mean of many is a prediction. A state's shares are as the DFT code divides it among the atoms, and another division would give other shares.", "zero_of_the_shifts": "The blank only adds HfO₂ to HfO₂, which should shift nothing, yet its vacuum step lies 0.26 ± 0.05 V from that of the stack with no layer, for an unknown cause. So the zero of these shifts is unsure by about that much, and those from the blank were mostly more negative than the measured ones.", "threshold_shift_of_all_cells_V": {"mean": -0.996, "standard_error": 0.079, "cells": 126, "mean_from_the_stack_with_no_layer": -0.726}, "r2SCAN": {"vacuum_step_hafnia_less_silica_eV": -0.759, "slab_gap_eV": 4.302, "highest_filled_state_shares": {"Si": 0.02, "O": 0.83, "Hf": 0.01, "Pb": 0.12, "Li": 0.01}, "lowest_empty_state_shares": {"Si": 0.02, "O": 0.43, "Hf": 0.07, "Pb": 0.48, "Li": 0.01}, "threshold_shift_V": -0.203, "largest_force_left_eV_per_angstrom": 0.226, "dopants": {"Li": {"effective_coordination_number": 3.51, "oxygen_bond_angstrom": 2.0, "share_of_its_oxygens_on_Si": 0.48, "share_of_its_oxygens_on_Hf": 0.71}, "Pb": {"effective_coordination_number": 3.38, "oxygen_bond_angstrom": 2.375, "share_of_its_oxygens_on_Si": 0.83, "share_of_its_oxygens_on_Hf": 0.33}}, "Si_O_Si_bridges": 41, "oxygens_on_one_Si": 14, "O_O_bonds": 0}, "structure_from_the_learned_potentials": {"cell_angstrom": [10.5, 10.5, 28.0], "elements": "Si O Si O O Si Si O Si O O O O Si O Si O O O O Si O Si O O Si Si Si O O O O Si O O Si O O O Si O O O Si O Si O O O O O O O Si Si O O O O O O O Si Si Si O Si O O Si O O Hf Hf Hf Hf Hf O O O Hf Hf O Hf Hf O O O O O O Hf O O O O O O Hf Hf O Hf O O O O O O Hf O O O Hf O Hf O Hf Hf O O O O O Hf O Hf O O O O O Hf Hf O Hf Hf O O O O O O O O O Pb Li O Li Li O Li Li Pb O O Li", "tags": "1111001010010000000001011110000101010010101000101011001100011111111100112221222221112211211212121111121211121212221211212212121212211221211121221111111111111", "positions_angstrom": [[7.266, 4.806, 9.12], [0.083, 4.124, 14.919], [1.375, 0.63, 12.2], [2.987, 0.775, 12.018], [0.617, 8.298, 5.781], [5.634, 7.336, 8.462], [5.573, 4.115, 11.439], [6.863, 6.361, 8.912], [7.604, 10.115, 15.243], [8.092, 10.269, 7.858], [0.619, 5.64, 5.917], [4.754, 7.614, 9.83], [3.835, 1.949, 5.291], [0.667, 4.243, 6.747], [4.625, 6.351, 7.636], [8.202, 0.136, 6.263], [4.425, 3.103, 7.533], [7.179, 9.641, 5.451], [0.771, 4.534, 8.346], [8.822, 2.155, 8.492], [4.677, 1.736, 8.371], [6.012, 4.038, 9.88], [8.435, 2.931, 7.125], [3.96, 1.657, 9.798], [6.822, 3.97, 12.425], [3.848, 6.528, 10.657], [4.26, 1.43, 11.365], [1.352, 7.004, 6.377], [7.817, 1.752, 6.14], [5.42, 7.312, 5.29], [9.778, 3.491, 6.425], [9.527, 9.156, 10.012], [3.579, 0.453, 5.934], [9.393, 4.921, 12.711], [2.006, 3.444, 6.314], [5.979, 9.566, 12.531], [9.753, 10.49, 5.783], [1.272, 7.04, 8.011], [1.544, 8.642, 10.138], [5.799, 8.831, 5.856], [5.497, 0.471, 11.798], [2.869, 7.014, 5.829], [0.929, 1.969, 13.015], [7.788, 0.97, 8.906], [6.238, 1.427, 8.695], [0.658, 9.84, 6.279], [8.569, 4.763, 10.032], [2.009, 0.063, 5.724], [0.618, 6.183, 10.366], [0.725, 9.852, 7.888], [8.046, 0.634, 10.46], [9.299, 9.933, 12.643], [3.978, 0.544, 7.512], [3.627, 3.347, 6.137], [1.213, 7.472, 11.209], [0.765, 0.525, 10.602], [5.976, 8.555, 7.449], [4.214, 4.76, 5.538], [7.401, 4.099, 7.648], [4.88, 8.476, 12.857], [7.173, 8.952, 11.554], [2.978, 5.62, 9.603], [9.405, 5.069, 14.305], [1.455, 5.806, 9.049], [8.58, 9.76, 11.24], [4.831, 5.601, 11.608], [0.504, 9.75, 9.562], [7.991, 4.491, 15.019], [4.566, 9.791, 5.373], [4.319, 6.324, 6.033], [1.332, 9.766, 13.074], [2.736, 7.115, 11.718], [6.843, 4.47, 21.179], [9.431, 2.716, 22.277], [4.18, 9.719, 22.27], [5.309, 2.772, 18.645], [9.433, 9.716, 22.274], [8.284, 0.97, 22.703], [5.434, 6.217, 20.694], [2.713, 6.219, 20.89], [1.597, 4.47, 21.181], [5.266, 6.147, 18.496], [6.594, 4.488, 19.022], [2.405, 4.641, 17.307], [9.43, 6.215, 22.276], [5.474, 4.472, 22.653], [9.394, 8.1, 18.661], [1.24, 4.644, 19.009], [0.224, 7.972, 22.643], [1.501, 7.953, 18.938], [6.772, 9.995, 16.722], [1.597, 7.97, 21.173], [1.748, 7.937, 14.92], [8.283, 4.47, 22.705], [3.614, 6.528, 17.436], [0.224, 4.465, 22.651], [8.853, 9.123, 15.261], [1.466, 0.802, 19.046], [2.306, 7.996, 16.845], [2.489, 0.797, 17.235], [9.262, 0.487, 18.366], [6.846, 7.964, 21.175], [0.06, 7.537, 12.284], [2.71, 2.722, 20.893], [6.634, 1.033, 18.991], [3.804, 9.362, 17.32], [8.084, 1.194, 15.363], [0.186, 2.712, 20.695], [1.627, 2.792, 14.845], [7.964, 6.215, 20.883], [6.165, 8.005, 18.904], [5.431, 2.728, 20.694], [6.847, 0.969, 21.175], [2.71, 9.72, 20.882], [0.102, 9.665, 18.652], [5.473, 0.971, 22.642], [7.975, 1.472, 17.402], [5.474, 9.83, 18.334], [8.284, 7.962, 22.703], [8.982, 5.86, 17.629], [7.959, 2.721, 20.888], [3.034, 7.973, 22.7], [1.149, 6.235, 16.915], [4.181, 2.721, 22.28], [4.045, 4.262, 18.428], [1.594, 0.969, 21.176], [8.948, 3.108, 17.701], [3.033, 0.968, 22.701], [4.215, 1.159, 18.238], [0.182, 9.72, 20.689], [5.474, 7.97, 22.646], [10.391, 8.561, 14.004], [7.697, 4.589, 17.057], [3.033, 4.473, 22.71], [4.182, 6.22, 22.279], [0.04, 6.397, 18.632], [5.433, 9.715, 20.687], [2.728, 1.19, 15.304], [9.775, 6.618, 14.637], [6.351, 2.852, 16.912], [0.189, 6.215, 20.696], [1.593, 2.711, 17.009], [0.224, 0.964, 22.649], [7.956, 9.717, 20.893], [4.52, 2.958, 11.901], [6.398, 2.738, 14.393], [1.132, 5.992, 15.02], [6.363, 6.108, 16.916], [0.169, 2.693, 18.691], [9.392, 6.061, 11.258], [1.165, 9.737, 16.908], [3.004, 8.777, 13.4], [5.47, 6.782, 13.039], [9.03, 3.129, 11.549], [6.605, 10.064, 13.978], [2.764, 4.347, 15.292], [7.942, 7.563, 17.553]]}, "structure_after_r2SCAN": {"cell_angstrom": [10.5, 10.5, 28.0], "elements": "Si O Si O O Si Si O Si O O O O Si O Si O O O O Si O Si O O Si Si Si O O O O Si O O Si O O O Si O O O Si O Si O O O O O O O Si Si O O O O O O O Si Si Si O Si O O Si O O Hf Hf Hf Hf Hf O O O Hf Hf O Hf Hf O O O O O O Hf O O O O O O Hf Hf O Hf O O O O O O Hf O O O Hf O Hf O Hf Hf O O O O O Hf O Hf O O O O O Hf Hf O Hf Hf O O O O O O O O O Pb Li O Li Li O Li Li Pb O O Li", "tags": "1111001010010000000001011110000101010010101000101011001100011111111100112221222221112211211212121111121211121212221211212212121212211221211121221111111111111", "positions_angstrom": [[7.261, 4.797, 9.112], [0.257, 4.673, 14.399], [1.364, 1.085, 12.038], [2.977, 0.758, 11.934], [0.617, 8.298, 5.781], [5.634, 7.336, 8.462], [5.55, 4.165, 11.467], [6.863, 6.361, 8.912], [7.61, 10.483, 15.06], [8.092, 10.269, 7.858], [0.619, 5.64, 5.917], [4.749, 7.635, 9.801], [3.835, 1.949, 5.291], [0.667, 4.243, 6.747], [4.625, 6.351, 7.636], [8.202, 0.136, 6.263], [4.425, 3.103, 7.533], [7.179, 9.641, 5.451], [0.771, 4.534, 8.346], [8.822, 2.155, 8.492], [4.677, 1.736, 8.371], [6.041, 4.038, 9.923], [8.435, 2.931, 7.125], [3.908, 1.74, 9.763], [6.726, 3.908, 12.512], [3.889, 6.503, 10.596], [4.226, 1.527, 11.316], [1.352, 7.004, 6.377], [7.817, 1.752, 6.14], [5.42, 7.312, 5.29], [9.778, 3.491, 6.425], [9.554, 9.184, 10.045], [3.579, 0.453, 5.934], [9.255, 5.492, 12.435], [2.006, 3.444, 6.314], [5.89, 9.703, 12.452], [9.753, 10.49, 5.783], [1.272, 7.04, 8.011], [1.643, 8.786, 10.095], [5.799, 8.831, 5.856], [5.519, 0.664, 11.733], [2.869, 7.014, 5.829], [1.219, 2.627, 12.53], [7.788, 0.97, 8.906], [6.238, 1.427, 8.695], [0.658, 9.84, 6.279], [8.604, 4.753, 9.948], [2.009, 0.063, 5.724], [0.642, 6.337, 10.37], [0.725, 9.852, 7.888], [8.065, 0.687, 10.453], [9.137, 9.956, 12.619], [3.978, 0.544, 7.512], [3.627, 3.347, 6.137], [1.336, 7.612, 11.168], [0.733, 0.681, 10.516], [5.976, 8.555, 7.449], [4.214, 4.76, 5.538], [7.401, 4.099, 7.648], [4.617, 8.86, 12.824], [7.042, 9.037, 11.45], [2.969, 5.6, 9.583], [9.462, 5.615, 14.02], [1.439, 5.817, 9.06], [8.493, 9.788, 11.191], [4.838, 5.634, 11.584], [0.516, 9.831, 9.561], [8.16, 5.006, 14.768], [4.566, 9.791, 5.373], [4.319, 6.324, 6.033], [1.038, 10.588, 13.252], [2.819, 7.121, 11.664], [6.914, 5.14, 20.818], [9.502, 3.387, 21.917], [4.251, 10.39, 21.91], [5.386, 3.422, 18.299], [9.504, 10.387, 21.914], [8.355, 1.641, 22.342], [5.505, 6.888, 20.334], [2.784, 6.889, 20.529], [1.668, 5.14, 20.821], [5.412, 6.806, 18.113], [6.667, 5.121, 18.665], [2.513, 5.298, 16.948], [9.501, 6.886, 21.916], [5.546, 5.143, 22.293], [9.531, 8.714, 18.181], [1.37, 5.265, 18.644], [0.295, 8.642, 22.283], [1.611, 8.622, 18.594], [6.734, 10.591, 16.482], [1.668, 8.641, 20.813], [1.961, 8.48, 14.63], [8.354, 5.14, 22.345], [3.754, 7.169, 17.039], [0.294, 5.136, 22.291], [8.845, 9.499, 15.296], [1.535, 1.484, 18.64], [2.433, 8.624, 16.56], [2.581, 1.439, 16.847], [9.27, 1.052, 18.045], [6.917, 8.635, 20.815], [0.387, 7.945, 12.34], [2.781, 3.392, 20.533], [6.693, 1.691, 18.652], [3.85, 10.05, 17.002], [8.071, 1.569, 14.992], [0.256, 3.382, 20.335], [1.871, 3.486, 14.408], [8.036, 6.886, 20.523], [6.165, 8.663, 18.606], [5.502, 3.398, 20.333], [6.918, 1.64, 20.815], [2.781, 10.391, 20.521], [0.189, 10.318, 18.269], [5.544, 1.642, 22.282], [8.026, 2.038, 17.03], [5.491, 10.484, 18.08], [8.355, 8.633, 22.342], [9.128, 6.351, 17.314], [8.03, 3.392, 20.528], [3.104, 8.644, 22.34], [1.256, 6.864, 16.578], [4.252, 3.392, 21.919], [4.145, 4.917, 18.036], [1.665, 1.64, 20.815], [9.011, 3.648, 17.329], [3.104, 1.638, 22.34], [4.251, 1.84, 17.908], [0.253, 10.391, 20.329], [5.545, 8.64, 22.286], [10.406, 9.035, 13.943], [7.775, 5.16, 16.693], [3.104, 5.143, 22.35], [4.253, 6.891, 21.919], [0.132, 7.018, 18.276], [5.504, 10.386, 20.326], [3.073, 1.91, 14.922], [9.832, 7.118, 14.501], [6.399, 3.424, 16.53], [0.26, 6.885, 20.336], [1.735, 3.38, 16.525], [0.295, 1.635, 22.289], [8.027, 10.387, 20.533], [4.401, 3.058, 11.876], [5.934, 2.616, 14.285], [1.255, 6.564, 14.659], [6.528, 6.768, 16.563], [0.225, 3.368, 18.344], [9.25, 6.292, 10.822], [1.241, 10.391, 16.497], [2.932, 9.799, 13.414], [3.952, 7.218, 13.34], [8.99, 3.429, 11.756], [6.588, 10.216, 13.854], [2.915, 5.108, 14.842], [8.349, 8.133, 16.779]]}, "run_times": ["melt and quench of 2 cells with the learned potential PET-MAD, 64 runs (157 atoms): 3,296 to 5,521 s each on 4 vCPUs (AMD EPYC, Intel Xeon).", "r²SCAN relaxation, 126 runs (157 atoms): 100 to 691 s each on 16 vCPUs (AMD EPYC, Intel Xeon).", "HSE06 single point, 4 runs (157 atoms): 333 to 671 s each on 16 vCPUs (AMD EPYC, Intel Xeon)."]}